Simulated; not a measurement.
{"formula": "Cu3(TeO3)Cl3", "space_group": "P-1", "property": "band gap and magnetic moments under pressure", "method": {"name": "r²SCAN, from cells of slightly less and more volume with the shape and atoms relaxed, at 0 K", "program": "dft", "known_error": "In our tests of r²SCAN on nine mostly stiff crystals without moments, the gap's dE/d ln V was on average 1.0 eV from the measured one and its dE/dP 7 meV per GPa, though a soft crystal's error per GPa can be many times that, and those tests say nothing of a magnet's slopes."}, "notes": ["The slopes leave out spin–orbit coupling, which can change them.", "The remaining notes are on the crystal's structure and ground state.", "r²SCAN can choose the wrong magnetic order, or give one to a crystal that really has none."], "caution": "The crystal's structure or ground state is in some doubt; see the notes after the results.", "structure": {"cell": {"a": 6.262, "b": 6.289, "c": 9.441, "alpha": 80.82, "beta": 75.66, "gamma": 80.94}, "sites": [["Cu", "2i", 0.0292, 0.3874, 0.3633], ["Cu", "2i", 0.2053, 0.3522, 0.9055], ["Cu", "2i", 0.3154, 0.9546, 0.6379], ["O", "2i", 0.0117, 0.8997, 0.663], ["O", "2i", 0.0674, 0.6635, 0.4177], ["O", "2i", 0.3813, 0.9681, 0.4206], ["Te", "2i", 0.2318, 0.8777, 0.2933], ["Cl", "2i", 0.1861, 0.4832, 0.1161], ["Cl", "2i", 0.2656, 0.9971, 0.8799], ["Cl", "2i", 0.3955, 0.5171, 0.6913]], "relaxed_in": "r²SCAN", "starting_structure": "a calculated one from the Open Quantum Materials Database"}, "values": {"gap_slope_with_pressure_meV_per_GPa": 35.4, "gap_slope_with_log_volume_eV": -1.12, "least_direct_gap_slope_with_log_volume_eV": -1.09, "log_moment_slope_with_log_volume": 0.07, "hydrostatic_bulk_modulus_GPa": 31.7}, "ground_state": {"method": "r²SCAN", "program": "dft", "energy_above_hull_meV_per_atom": 0, "band_gap_eV": 0.42, "band_gap_with_spin_orbit_eV": 0.41, "magnetic_order": "antiferromagnetic"}, "notes_on_the_results": {"notes": ["With 2% less and more volume (steps of 0.02 in ln V), and the shape and atoms relaxed, in the same magnetic order, the pressure changes by +0.68 and −0.58 GPa, which is a bulk modulus of 31.7 GPa. Each 1% of volume changes a by 0.28%, b by 0.25% and c by 0.34%, and the angles too.", "The r²SCAN gap changes by +22 meV when squeezed and by −23 meV when stretched, so dE/d ln V is −1.12 eV and dE/dP is 35.4 meV per GPa.", "The least direct gap changes by +21 meV when squeezed and by −23 meV when stretched, so its dE/d ln V is −1.09 eV and its dE/dP is 34.5 meV per GPa.", "The integral of the spin density's size, which is 0.18 μB per atom, changes by −0.14% when squeezed and by +0.16% when stretched, so d ln m/d ln V is 0.07.", "The remaining notes are on the crystal's structure and ground state.", "The ground state's band edges weren't searched for again with spin–orbit coupling, so its gap with that may be too wide.", "Without a U, the gap in r²SCAN of a compound with moments on an open d shell can be several times too narrow."]}, "run_times": {"this_property": ["r²SCAN relaxation in a fixed cell, 11 runs (40 atoms, 60 k-points, spin-polarised): from 2.7 min (4 steps) to 4.0 min (6 steps) on 16 vCPUs, summing to 35 min.", "r²SCAN single point with band energies, 3 runs (40 atoms, 60 k-points, bands at 68 k-points, spin-polarised): 1.8 to 2.6 min each on 16 vCPUs (AMD EPYC), summing to 6.5 min.", "Together these used 11 vCPU-hours."]}}